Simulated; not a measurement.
{"formula": "CaLa2VO6", "space_group": "P2_1/c", "property": "electronic permittivity and Born charges", "method": {"name": "HSE06 perturbation theory, with the ions held, on the structure from r²SCAN+U (U = 1 eV on V), in its magnetic order", "program": "dft", "known_error": "In our tests of HSE06 on 15 magnetic insulators, beside four in which it gave no value or didn't finish, the electronic permittivity was typically 6% from the measured one, and no crystal's mean error was much over 10%, except in two compounds of Eu, whose values were 20 and 51% too high."}, "notes": ["The indices and the reflectance, at normal incidence, hold well below the gap and above the vibrations, and the polarisability is by Clausius and Mossotti's relation. A single permittivity is a mean over directions, and the single index and the reflectance follow from the mean electronic permittivity. The principal indices are listed lowest first, and the birefringence is their spread.", "Tensors have x along a and y in the plane of a and b, and a Born tensor is that of the atom at its site's listed position, with a row for each direction of the field. An element's sites are numbered in the structure's order.", "The structure's stability wasn't tested in HSE06.", "The remaining notes are on the crystal's structure and ground state.", "r²SCAN+U can choose the wrong magnetic order, or give one to a crystal that really has none.", "A U can give moments to a compound with one d electron that really has none, as it does the metal SrVO₃, and VO₂, whose ions really pair."], "caution": "Some of these results are doubtful; see the notes after them.", "values": {"electronic_permittivity": 4.49, "refractive_index": 2.12, "principal_refractive_indices": [2.074, 2.121, 2.158], "birefringence": 0.084, "reflectance_below_the_gap": 0.129, "electronic_polarisability_Å3_per_formula_unit": 17.2, "electronic_permittivity_tensor": [[4.64, 0, -0.08], [0, 4.5, 0], [-0.08, 0, 4.32]], "born_charges_e": [{"site": "Ca", "mean": 2.69, "tensor": [[2.74, -0.22, 0.21], [0.01, 2.71, 0.13], [-0.09, 0.2, 2.63]]}, {"site": "La", "mean": 4.14, "tensor": [[4.38, -0.4, -0.21], [-0.04, 4.2, -0.03], [0.1, 0.24, 3.83]]}, {"site": "V", "mean": 5.0, "tensor": [[5.5, 0.55, -0.03], [0.11, 4.89, -0.29], [-0.67, -0.08, 4.59]]}, {"site": "O1", "mean": -2.64, "tensor": [[-2.72, -0.41, -0.53], [-0.42, -2.19, 0.27], [-0.48, 0.21, -3.02]]}, {"site": "O2", "mean": -2.71, "tensor": [[-3.35, 0.66, 0.37], [0.64, -2.57, -0.17], [0.45, -0.09, -2.21]]}, {"site": "O3", "mean": -2.63, "tensor": [[-2.42, -0.29, 0.28], [-0.35, -3.24, 0.55], [0.31, 0.54, -2.22]]}]}, "structure": {"cell": {"a": 5.637, "b": 5.831, "c": 9.848, "beta": 124.14}, "sites": [["Ca", "2a", 0, 0, 0], ["La", "4e", 0.2615, 0.0524, 0.7503], ["V", "2d", 0.5, 0, 0.5], ["O", "4e", 0.165, 0.0407, 0.2699], ["O", "4e", 0.2751, 0.6778, 0.0469], ["O", "4e", 0.3808, 0.2186, 0.062]], "relaxed_in": "r²SCAN+U (U = 1 eV on V)", "starting_structure": "a calculated one from the Alexandria database"}, "ground_state": {"method": "r²SCAN+U", "program": "dft", "energy_above_hull_meV_per_atom": 25, "magnetic_order": "ferromagnetic", "kind_of_order_is_decided_in_this_method": false}, "notes_on_the_results": {"notes": ["Where the gap without exact exchange is narrow or closed, as it is here, HSE06's electronic permittivity can be far off.", "The remaining notes are on the crystal's structure and ground state.", "The magnetic order is undecided, since the lowest states are too close to rank with confidence.", "The gap depends on the order: in r²SCAN+U and on the same k-points, another state, with opposed spins and no net moment, has a gap that is 0.20 eV wider."]}, "run_times": {"this_property": ["HSE06 single point (20 atoms, 36 k-points, spin-polarised): 8.5 min on 16 vCPUs (AMD EPYC).", "HSE06 DFPT permittivity and Born charges with their ground state (20 atoms, 36 k-points, further k-points of its own for the field's response, spin-polarised): 6.0 min on 32 vCPUs (Intel Xeon).", "Together these used 5.4 vCPU-hours."]}}